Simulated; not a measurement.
{"formula": "BiAsTeSe2", "space_group": "R3m", "property": "Raman spectrum", "method": {"name": "harmonic modes at Γ, from force constants by displacements in r²SCAN+rVV10, and Born charges and Raman tensors by perturbation theory in r²SCAN, with Placzek's formula for a powder's areas at 532 nm and 300 K, off resonance", "program": "The DFT code, with our own scripts for the modes, their symmetries and their areas", "known_error": "In our tests on 40 insulators, half of 110 measured Raman lines were met within 1.4%, and nine in ten within 7%."}, "notes": ["Strongest means of largest area. Widths aren't calculated, and a narrow line may stand taller.", "Only a few kinds of bond are examined in naming a mode's motion, so it may also stretch others.", "Polar modes are given at their transverse frequencies, with only the Raman area that is scattered within about 15 cm⁻¹ of those. Their longitudinal and oblique waves scatter at other frequencies, and are left out of the lines, the total and the shares.", "The vibrations are calculated without spin–orbit coupling, which can shift them with such heavy atoms.", "Stability away from Γ wasn't calculated.", "The remaining notes are on the crystal's structure and ground state.", "The ground state's two gaps alone don't show whether spin–orbit coupling has inverted the bands.", "Without spin–orbit coupling, the gap in r²SCAN+rVV10 of a compound of Pb, Bi or Po can be far wider than the real one, as it is in PbTe and Bi₂Te₃.", "With spin–orbit coupling a gap in r²SCAN+rVV10 is usually too narrow, unless the bands are inverted, so it needn't be nearer the real one than the gap without."], "caution": "Some of these results are doubtful; see the notes after them.", "structure": {"cell": {"a": 4.049, "c": 29.335}, "sites": [["Bi", "3a", 0, 0, 0], ["As", "3a", 0, 0, 0.21], ["Te", "3a", 0, 0, 0.8235], ["Se", "3a", 0, 0, 0.3888], ["Se", "3a", 0, 0, 0.601]], "relaxed_in": "r²SCAN+rVV10", "starting_structure": "a calculated one, made by putting other elements into a structure from the Materials Project or the Crystallography Open Database and relaxing it with the learned potential PET-OMat"}, "values": {"lines_allowed_by_symmetry": 8, "strongest_line_cm-1": null, "strongest_line_percent_of_area": null, "strongest_line_efficiency_1e-9_per_cm_per_sr": null, "total_efficiency_1e-9_per_cm_per_sr": null, "lines": [{"frequency_cm-1": 43, "symmetry": "E", "area_percent_of_strongest": null, "kinetic_energy_and_motion": "As 37%, Bi 27%, Te 25%"}, {"frequency_cm-1": 70, "symmetry": "E", "area_percent_of_strongest": null, "kinetic_energy_and_motion": "Se 45%, Bi 28%, As 19%; stretches Bi–Se"}, {"frequency_cm-1": 77, "symmetry": "A1", "area_percent_of_strongest": null, "kinetic_energy_and_motion": "Te 43%, Bi 25%, As 17%"}, {"frequency_cm-1": 133, "symmetry": "E", "area_percent_of_strongest": null, "kinetic_energy_and_motion": "Se 55%, Te 32%"}, {"frequency_cm-1": 137, "symmetry": "E", "area_percent_of_strongest": null, "kinetic_energy_and_motion": "Se 61%, As 17%; stretches Bi–Se"}, {"frequency_cm-1": 146, "symmetry": "A1", "area_percent_of_strongest": null, "kinetic_energy_and_motion": "Se 86%; stretches Bi–Se"}, {"frequency_cm-1": 176, "symmetry": "A1", "area_percent_of_strongest": null, "kinetic_energy_and_motion": "Se 64%, Bi 26%; stretches Bi–Se"}, {"frequency_cm-1": 210, "symmetry": "A1", "area_percent_of_strongest": null, "kinetic_energy_and_motion": "As 64%, Te 25%; stretches As–Te"}], "optical_modes_by_where_symmetry_allows_them": {"Raman and infrared": "4A1 + 4E"}, "mean_electronic_permittivity": 23.29}, "ground_state": {"method": "r²SCAN+rVV10", "program": "dft", "energy_above_hull_meV_per_atom": 10, "magnetic_order": "none"}, "notes_on_the_results": {"notes": ["In r²SCAN+rVV10 the least direct gap is only 0.47 eV, under our limit of 0.7 eV, below which a response of third order depends strongly on the gap, and may not be converged. So the lines' areas are unsettled, and nothing that rests on them counts as a value.", "Its lines under 50 cm⁻¹ aren't counted among the strongest, in the shares or in the efficiencies. They lie close to the laser's own line, and their areas go nearly as the inverse square of an unsure frequency. As calculated, and in percent of the strongest line above 50 cm⁻¹, the area is 52 at 43 cm⁻¹.", "By the unsettled areas, the line of largest area above 50 cm⁻¹, at 137 cm⁻¹ and of symmetry E, has an efficiency of 329809 × 10⁻⁹ per cm and steradian, and 37% of the area of all the transverse lines above 50 cm⁻¹. Together, they have 902544 × 10⁻⁹ per cm and steradian.", "For the three strongest lines above 50 cm⁻¹ by the unsettled areas, the sites with at least 15% of the kinetic energy are: Se1 (56%) and As (17%) in the E line at 137 cm⁻¹; Te (43%), Bi (25%) and As (17%) in the A1 line at 77 cm⁻¹; Se2 (47%) and Te (32%) in the E line at 133 cm⁻¹. An element's sites are numbered in the structure's order.", "With a least direct gap of only 0.47 eV in r²SCAN+rVV10, the Raman strengths are rough, and in our test a gap of 1.2 eV gave ZnO the wrong strongest line. They grow fast as a gap narrows, so any error in the gap shows in them, and a laser of 2.33 eV that is near the real gap, or above it, gives other strengths, by resonance."]}, "run_times": {"this_property": ["r²SCAN+rVV10 finite-difference Γ-point phonons with their ground state (5 atoms, 338 k-points): 66 s on 16 vCPUs (AMD EPYC).", "r²SCAN DFPT permittivity and Born charges with their ground state (5 atoms, 338 k-points, further k-points of its own for the field's response): 35 s on 16 vCPUs (AMD EPYC).", "r²SCAN DFPT Raman tensors and χ⁽²⁾ with their ground state (5 atoms, 6×6×6 k-mesh, 13×13×13 k-mesh for the density and further k-points of its own for the field's response): 15 min on 16 vCPUs (Intel Xeon).", "Together these used 4.3 vCPU-hours."]}}